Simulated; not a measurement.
{"subject": "Segregation of H as an interstitial to the coincidence interface of NiAl(110) with Si-terminated 3C-SiC(111)", "series": ["Guests as interstitials at the coincidence interface of NiAl(110) with Si-terminated 3C-SiC(111), in which the guest changes", "H as an interstitial at the interfaces of NiAl (CsCl type), in which the other material or the faces that meet changes"], "method": "Plane-wave PAW r²SCAN, at a cutoff of 510 eV, with no spin–orbit coupling, zero-point energy or entropy. The periodic cell has 232 sites and one guest for every 1.16 nm² of the interface, 8.1 Å from its images. Its size is fixed, and its second interface, whose atoms are held, is 12.2 Å away across the NiAl. The learned potential PET-MAD proposed forms at the interface from 66 starts. r²SCAN relaxed 15 of those forms, mostly the likeliest to be lowest. The perfect crystal, in a cell of 128 sites, was searched likewise. Throughout, the perfect crystal included, the guest is an added atom. It may prefer another sort of site, which isn't compared here. A guest beside a vacancy wasn't tried, and a large one may lie lower there. Nor was it tried on the sites of the SiC or inside that, where it may lie lower. Relaxations ran to 0.015 eV/Å, looser than the program's default, on 3 k-points with a Gaussian smearing of 0.25 eV. Each energy is a single point on 22 k-points, at a smearing of 0.15 eV, with a search for lower electronic states, extrapolated to no smearing. In those the program solves a few k-points and interpolates to the rest, which isn't its default, and the search's trials take a coarser mesh. The other cells' meshes are about as dense. The other methods are such single points on r²SCAN's lowest structures, scaled to their own volume of NiAl: PBEsol (480 eV, lengths × 0.9993) and RPBE (480 eV, lengths × 1.0186). Neighbours are an element's atoms up to 1.25 times as far as its nearest. A segregation energy is a form's energy less that of the guest's lowest form in the perfect crystal, so a negative one means that the interface binds it. Whether the guest would dissolve or precipitate isn't tested.", "known_errors": "In our tests on 6 cases at interfaces, twice the area moved the lowest segregation energy by 0.04 eV on average (8% of the mean size, and at most 0.11 eV), and the change in the work of separation by 0.07 eV on average (8% of the mean size, and at most 0.18 eV). Harder searches on other potentials found a form over 0.05 eV lower, in the bulk or at the interface, in none of 20 random cases, and on the faces in 4 of 20. None of those tests had a compound wire or SiO2. An added guest in a conducting compound has many forms. ", "lab_check": "Too few measurements could be compared to pass or fail our segregation energies at interfaces. Against the only one, a loosely measured enthalpy at Al's interface with Al₂O₃, r²SCAN bound the guest too weakly, by 57% of the measured size.", "clean_interface": {"method": "r²SCAN", "surface_cells_of_wire_and_partner": [10, 14], "angle_between_their_shortest_lattice_vectors_deg": 10.9, "wire_strain_percent": 0, "partner_principal_strains_percent": [1.4, -0.6], "wire_thickness_A": 12.2, "partner_thickness_A": 10.4, "wire_atoms_in_a_full_layer": 20, "wire_atoms_added_at_the_interface": 0, "wires_outer_layers": [{"atoms": 20, "spacing_from_the_partners_first_layer_A": 2.3}], "pairs_across_the_interface": {"Al-C": {"shortest_A": 3.08}, "Al-Si": {"shortest_A": 2.46, "within_2.78_A": {"pairs_per_nm2": 5.2, "mean_A": 2.58}}, "Ni-C": {"shortest_A": 2.21, "within_2.4_A": {"pairs_per_nm2": 0.9, "mean_A": 2.21}}, "Ni-Si": {"shortest_A": 2.33, "within_2.82_A": {"pairs_per_nm2": 11.2, "mean_A": 2.45}}}, "work_of_separation_J_m2": 3.04, "work_of_adhesion_against_a_perfect_face_J_m2": 3.04, "work_of_parting_one_layer_within_the_wire_J_m2": 3.46, "found_by": "learned potentials' searches over translations and the number of the wire's formula units, with the lowest forms relaxed in r²SCAN. The orientation and termination were chosen, and the interface was kept sharp."}, "in_the_perfect_crystal": [{"form": "interstitial", "r²SCAN": {"nearest_site_of_the_clean_cell_A": 1.43, "guest_to_neighbours_A": {"Ni": [1.57, 1.57], "Al": [2.06, 2.06, 2.06, 2.06]}, "guest_Voronoi_volume_A3": 6.7, "largest_move_of_the_host_A": 0.14, "guest_Bader_charge_e": -0.65}}], "at_the_interface": [{"form": "interstitial, 0.2 Å from the plane", "such_places_per_nm2": 0.86, "r²SCAN": {"nearest_site_of_the_clean_cell_A": 1.47, "guest_to_neighbours_A": {"Ni": [1.5], "Si": [1.99, 2.4, 2.44], "Al": [2.06, 2.08]}, "guest_Voronoi_volume_A3": 8.9, "largest_move_of_the_host_A": 0.05, "guest_Bader_charge_e": -0.45, "segregation_energy_eV": -0.63}}, {"form": "interstitial, 0.6 Å from the plane", "such_places_per_nm2": 0.86, "r²SCAN": {"nearest_site_of_the_clean_cell_A": 1.6, "guest_to_neighbours_A": {"Ni": [1.6, 1.63], "Al": [2.07, 2.28], "Si": [2.21, 2.43]}, "guest_Voronoi_volume_A3": 8.3, "largest_move_of_the_host_A": 0.09, "guest_Bader_charge_e": -0.36, "segregation_energy_eV": -0.62}}, {"form": "interstitial, 0.6 Å from the plane", "such_places_per_nm2": 0.86, "r²SCAN": {"nearest_site_of_the_clean_cell_A": 1.55, "guest_to_neighbours_A": {"Ni": [1.59, 1.62], "Al": [2.02, 2.28]}, "guest_Voronoi_volume_A3": 8.1, "largest_move_of_the_host_A": 0.1, "guest_Bader_charge_e": -0.37, "segregation_energy_eV": -0.59}}, {"form": "interstitial, 0.5 Å from the plane", "such_places_per_nm2": 0.86, "r²SCAN": {"nearest_site_of_the_clean_cell_A": 1.64, "guest_to_neighbours_A": {"Ni": [1.61, 1.68], "Al": [1.93], "Si": [2.19, 2.6, 2.7]}, "guest_Voronoi_volume_A3": 8.5, "largest_move_of_the_host_A": 0.11, "guest_Bader_charge_e": -0.42, "segregation_energy_eV": -0.56}}, {"form": "interstitial, 0.5 Å from the plane", "such_places_per_nm2": 0.86, "r²SCAN": {"nearest_site_of_the_clean_cell_A": 1.61, "guest_to_neighbours_A": {"Ni": [1.59, 1.66], "Al": [1.96], "Si": [2.05]}, "guest_Voronoi_volume_A3": 8.4, "largest_move_of_the_host_A": 0.13, "guest_Bader_charge_e": -0.43, "segregation_energy_eV": -0.56}}, {"form": "interstitial, 0.2 Å from the plane", "such_places_per_nm2": 0.86, "r²SCAN": {"nearest_site_of_the_clean_cell_A": 1.42, "guest_to_neighbours_A": {"Ni": [1.54], "Al": [1.86], "Si": [1.94, 2.32]}, "guest_Voronoi_volume_A3": 8.9, "largest_move_of_the_host_A": 0.12, "guest_Bader_charge_e": -0.47, "segregation_energy_eV": -0.5}}], "lowest_form": {"segregation_energy_eV": {"r²SCAN": -0.63, "PBEsol": -0.59, "RPBE": -0.57}, "agreement": "The methods agree on the sign. In r²SCAN, PBEsol and RPBE the interface binds the guest. They span 0.06 eV, or 10% of the largest."}, "cohesion": {"method": "The cell is parted between its two materials by 13 Å of vacuum, with a dipole correction, and relaxed. The change in the work of separation is the guest's energy on the faces less that in its lowest form at the interface (Rice and Wang's measure), so a positive one strengthens it and a negative one embrittles it. This is ideal brittle parting, with no plasticity, and it matters only as far as the guest gathers there. r²SCAN relaxed 4 of the potential's forms on the faces. The two materials stay joined at the cell's second interface.", "lab_check": "This sort missed its lab check, of the sign of a guest's effect on adhesion. With the guest in the lowest form that counted on either face, r²SCAN (in some cases r²SCAN+rVV10) had the right sign in 12 of 13 cases where it lowers a measured adhesion, and in 6 of 11 where it raises one (3 of 11 before we found values on oxides' faces unsound, and stopped counting them). With the guest kept on the wire's face those were 9 of 13 and 9 of 11. Most of the measurements are loose, and a bare face can be far more reactive than a real one.", "doubts": ["Some of these results are doubtful; see the notes after them."], "with_the_guest_on_the_face_of_the_wire": {"form": "added, 0.8 Å beyond the outermost plane of the face of NiAl", "r²SCAN": {"guest_to_neighbours_A": {"Ni": [1.68, 1.68], "Al": [2.01, 2.48]}, "largest_move_of_the_host_A": 0.08, "guest_Bader_charge_e": -0.45, "change_in_work_function_eV": -0.04, "segregation_energy_eV": -1.19}, "change_in_work_of_separation_eV_per_guest": {"r²SCAN": -0.56, "PBEsol": -0.51, "RPBE": -0.49}, "at_this_coverage": {"r²SCAN": {"J_m2": -0.08, "percent_of_the_clean_work": -2.5}}, "agreement": "The methods agree on the sign. In r²SCAN, PBEsol and RPBE it lowers the work of this parting, which isn't the easiest. They span 0.07 eV, or 13% of the largest."}, "with_the_guest_on_the_face_of_the_other_material": {"form": "added, 1.5 Å beyond the outermost plane of the face of SiC", "r²SCAN": {"guest_to_neighbours_A": {"Si": [1.49]}, "largest_move_of_the_host_A": 0.03, "guest_Bader_charge_e": -0.71, "change_in_work_function_eV": -0.01, "segregation_energy_eV": -2.29}, "change_in_work_of_separation_eV_per_guest": {"r²SCAN": -1.66, "PBEsol": -1.52, "RPBE": -1.68}, "at_this_coverage": {"r²SCAN": {"J_m2": -0.23, "percent_of_the_clean_work": -7.5}}, "agreement": "The methods agree on the sign. In r²SCAN, PBEsol and RPBE it lowers the work of separation of the interface. They span 0.16 eV, or 10% of the largest."}, "notes_on_the_results": {"doubts": ["In r²SCAN, PBEsol and RPBE, on the faces, the cell without the guest is magnetic, and the guest can change its moments."]}}, "structure": {"about": "The lowest form at the interface, relaxed in r²SCAN, in Å, from the guest outwards. The interface is normal to z.", "cell": [[0.0, 8.099, 0.0], [-14.318, 0.0, 0.0], [-0.861, 0.556, 22.527]], "atoms": "H 0.00 0.00 0.00; Ni 0.04 1.10 -1.02; Si 0.25 1.44 1.35; Al 1.45 -1.05 -1.02; Al -1.51 -1.01 -1.02; Si 1.28 -1.44 1.43; Si -1.79 -0.85 1.43; C 1.63 0.32 2.02; C -1.42 0.89 2.05; C -0.42 -2.01 2.05; Ni -0.03 -1.07 -2.97; Ni -2.94 1.14 -0.92; Ni -0.12 -3.14 -0.98; Ni 3.00 0.95 -1.06; Al -1.49 0.99 -2.97; Al 1.45 0.95 -3.01; Al 1.49 2.99 -1.02; Al -1.50 3.03 -1.01; Si 3.29 0.88 1.25; Si -2.78 1.98 1.34; C 0.63 3.20 1.97; Si -0.72 -3.72 1.31; Ni 0.00 2.98 -2.99; C 2.65 -2.58 2.05; Si 1.64 0.32 3.89; Si -1.42 0.89 3.92; C -3.51 -1.43 1.98; Ni 2.89 -1.07 -3.01; Ni -2.94 -1.04 -3.00; Ni 2.94 -3.19 -0.82; Si -0.41 -2.01 3.92; Ni -3.09 -3.05 -1.03; Al 1.45 -3.09 -2.93; Al -1.48 -3.06 -2.99; C -0.06 -0.26 4.53; Al 4.34 -1.09 -1.06; Al -4.38 -0.99 -1.06; Si 2.34 3.80 1.36; C -2.43 3.76 1.95; C 3.68 2.62 1.97; Si 4.32 -2.03 1.41; Si -4.88 -0.22 1.36; C 4.67 -0.26 1.95; Si 0.62 3.21 3.88; Ni -0.03 0.99 -4.98; Si -3.78 -3.17 1.25; C -4.47 1.46 2.05; Ni 2.94 2.95 -3.04; Ni -2.95 3.06 -3.04; Al 1.41 -1.06 -5.01; Al -1.46 -1.04 -5.02; C 1.99 2.06 4.51; C -1.08 2.64 4.52; Al 4.37 2.94 -1.04; Al -4.36 1.01 -2.98; Al 4.34 0.95 -3.06; Si 2.65 -2.58 3.93; Si -3.48 -1.43 3.88; Al -4.38 3.05 -1.06; C 3.01 -0.83 4.51; C -3.12 0.31 4.53; C 0.96 -3.16 4.55; C -2.11 -2.58 4.52; Ni -0.01 -3.10 -4.98; Ni 2.86 0.97 -5.04; Ni -2.91 0.99 -5.00; Ni -5.74 1.05 -0.76; Si -2.44 3.78 3.86; Si 3.68 2.62 3.87; Ni 5.81 0.88 -1.01; Al 1.44 3.00 -5.00; Al -1.48 3.00 -5.00; Si 4.69 -0.26 3.86; Al 4.33 -3.11 -2.94; Si -4.48 1.47 3.91; Al -4.39 -3.04 -3.06; Si -0.05 -0.26 6.41; Si 5.40 3.18 1.41; Si 6.36 0.33 1.26; Ni 5.69 -3.16 -0.23; Si -5.85 2.54 1.35; Ni 2.87 -3.09 -4.98; Ni -2.90 -3.07 -5.04; Ni 5.73 -1.02 -3.12; Ni -5.79 -1.06 -3.08; Ni -5.87 -3.00 -1.01; Al 4.27 -1.06 -5.08; Al -4.32 -1.04 -5.07; C 5.74 -3.16 1.98; C -6.58 -0.84 1.95; C -4.14 3.22 4.50; C 5.05 1.47 4.49; C -5.49 -3.77 1.93; Si 2.00 2.07 6.40; Si -1.08 2.65 6.41; C 4.03 -3.74 4.50; Si 3.01 -0.83 6.40; Ni -0.02 -1.04 -7.06; C -5.19 -2.00 4.48; Si -3.12 0.32 6.41; Ni 5.76 2.92 -3.12; C 0.29 1.50 7.02; Al 1.40 0.98 -7.01; Si -2.10 -2.57 6.42; Si 0.97 -3.15 6.44; Al -1.46 0.97 -7.02; Ni -5.80 3.06 -3.08; Al 7.10 -1.07 -1.06; C 1.32 -1.40 7.03; C -1.75 -0.83 7.04; Al 4.31 3.00 -5.09; C 6.75 2.04 2.00; Al -4.35 3.01 -5.08; Si -6.83 -2.60 1.30; Ni -0.02 3.00 -6.96; Si 5.74 -3.15 3.88; Si -6.55 -0.84 3.85; C 6.07 -1.41 4.47; Ni 2.83 -1.02 -7.08; Si -5.51 -3.75 3.85; C -6.19 0.89 4.50; Ni -2.87 -1.07 -7.08; Ni -5.75 0.96 -5.06; Ni 5.74 0.96 -5.08; Al 1.41 -3.06 -7.02; Al 7.12 3.01 -1.05; Al -1.44 -3.07 -7.03; C 3.36 0.92 7.01; C -2.77 2.07 7.03; Al 7.19 0.98 -3.02; C -0.74 -3.72 7.09; Si 6.76 2.04 3.88; Ni 2.85 2.99 -7.05; Ni 5.71 -3.06 -5.03; Ni -2.90 3.02 -7.06; Si -4.15 3.22 6.39; Si 5.06 1.48 6.38; Ni -5.77 -3.06 -5.09; Al 7.08 -3.08 -3.01; Al 4.29 0.99 -7.08; C 2.33 3.79 7.06; Al -4.30 0.98 -7.10; Si 4.03 -3.73 6.40; Si -5.18 -1.99 6.38; C 4.39 -1.98 6.98; C -4.82 -0.26 7.01; C -3.81 -3.14 7.03; Al 4.26 -3.06 -7.08; Al 7.15 -1.05 -5.11; Al -4.32 -3.08 -7.10; Si 6.08 -1.40 6.37; Si -6.19 0.90 6.39; Si 0.29 1.49 8.89; Ni 0.00 0.99 -9.04; Si 1.35 -1.37 8.93; Si -1.76 -0.82 8.93; Ni 5.71 -1.03 -7.09; Ni -5.74 -1.06 -7.10; Al 1.37 -1.02 -9.08; Al -1.42 -1.08 -9.08; C -7.22 3.79 4.48; Al 7.15 3.00 -5.14; C 5.40 3.22 7.01; C -5.85 2.66 7.00; C 6.43 0.33 6.99; Ni 2.82 1.04 -9.05; Al 1.38 3.04 -8.96; Si 3.39 0.89 8.90; Al -1.42 2.98 -8.98; Si -2.81 2.09 8.92; Ni -0.05 -3.08 -9.10; Ni -2.82 0.93 -9.14; Ni 5.71 2.99 -7.17; Ni -5.75 3.03 -7.19; C 1.67 0.36 9.54; C -1.41 0.91 9.57; Si -0.73 -3.73 9.01; C -0.37 -1.95 9.58; Ni 2.77 -3.01 -9.13; Si 2.36 3.80 8.97; Ni -2.85 -3.13 -9.10; Al 4.24 -1.00 -9.08; Si 4.40 -1.96 8.87; Al -4.28 -1.09 -9.09; C -6.88 -2.56 6.98; Si -4.83 -0.26 8.91; Al 7.17 0.99 -7.13; C 2.72 -2.54 9.46; C 0.64 3.21 9.66; Si -3.83 -3.14 8.92; C -3.45 -1.41 9.55; Si -7.22 3.80 6.37; Al 4.24 3.06 -9.13; Al 7.11 -3.08 -7.13; Al -4.27 2.97 -9.16; C -4.50 1.50 9.44; C 4.75 -0.24 9.49; C 3.74 2.64 9.59; C -2.47 3.83 9.61; Ni 5.72 1.01 -9.14; Ni -5.68 0.96 -9.21; Si 5.43 3.22 8.91; Si -5.85 2.66 8.90; Si 6.44 0.31 8.89; Al -1.34 0.88 -11.06; Ni 5.64 -3.04 -9.19; Al 1.42 1.04 -11.07; Ni -0.01 -1.05 -11.19; Ni -5.76 -3.09 -9.15; Ni 0.00 3.00 -10.90; Ni 2.78 -0.84 -11.02; Ni -2.83 -1.25 -11.01; Si -6.88 -2.55 8.87; C 5.74 -3.13 9.50; C -6.52 -0.83 9.49; Al 1.33 -3.00 -11.10; Al 7.14 -1.04 -9.11; C -5.54 -3.69 9.56; Ni -2.60 2.94 -11.01; Ni 2.60 3.06 -10.97; Al -1.44 -3.11 -11.21; C 6.78 2.08 9.49; Al 4.26 1.11 -11.08; Al -4.17 0.86 -11.15; Al 7.14 3.01 -9.23; Al 4.11 -2.95 -11.13; Al -4.32 -3.16 -11.16; Ni 5.64 -0.93 -11.03; Ni -5.70 -1.16 -11.03; Ni -5.58 2.91 -11.20; Ni 5.57 3.10 -11.19; Al 7.19 0.96 -11.14; Al 7.04 -3.01 -11.15"}, "run_times": ["relaxations with the learned potential PET-MAD, which propose the guest's sites, 3 runs (128 to 232 atoms): 160 to 664 s each on 16 vCPUs (AMD EPYC).", "r²SCAN relaxation, 19 runs (128 to 233 atoms): 128 to 848 s each on 8 vCPUs (AMD EPYC, Intel Xeon).", "r²SCAN single point, with a search for lower electronic states, in the DFT code, 15 runs (128 to 233 atoms): 36 to 195 s each on one H200.", "r²SCAN single point, with a search for lower electronic states, in the DFT code (129 atoms): 39 s on one H100.", "PBEsol stresses of the perfect crystal, for its lattice, in the DFT code (2 atoms): 5 s on 16 vCPUs (AMD EPYC).", "PBEsol single point, with a search for lower electronic states, in the DFT code, 8 runs (128 to 233 atoms): 19 to 35 s each on one H200.", "RPBE stresses of the perfect crystal, for its lattice, in the DFT code (2 atoms): 7 s on 16 vCPUs (AMD EPYC).", "RPBE single point, with a search for lower electronic states, in the DFT code, 2 runs (128 to 129 atoms): 23 to 24 s each on one H100.", "r²SCAN single point, with a search for lower electronic states, in the DFT code (232 atoms): 1,038 s on 16 vCPUs (AMD EPYC).", "RPBE single point, with a search for lower electronic states, in the DFT code, 6 runs (232 to 233 atoms): 24 to 32 s each on one H200.", "r²SCAN relaxation (232 atoms): 944 s on 16 vCPUs (AMD EPYC).", "r²SCAN relaxation, 9 runs (232 to 233 atoms): 17 to 24 s each on one H200."]}